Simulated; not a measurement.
{"formula": "SiSe2", "space_group": "I-42d", "property": "point defect", "of": {"defect": "As on Se's site"}, "method": {"name": "HSE06 supercell at one k-point, with the atoms held where r²SCAN+rVV10 left them after a search in PBEsol, and corrected for its size", "program": "VASP 6.6.1, with our DFT code for the band gap and the permittivities, and pydefect 0.10.1 for the correction"}, "notes": ["Charges from +1 to −1 were calculated, in a supercell of 48 atoms whose images lie 11.6 Å apart. There, at one mean-value k-point, away from Γ, VASP relaxed nine defect structures with PBEsol, and then, with r²SCAN+rVV10, the best at each charge that the defect held. A relaxation stops, often at its first step in the second functional, once it is predicted to gain under 4 meV more in the first or 8 meV in the second, and that gain is counted. One that runs out of steps may have up to 50 meV left. The size correction (after Kumagai and Oba) uses a static permittivity of 7.8 to 8.6 by axis.", "Only the nearest neighbours are listed, so longer bonds may be left out.", "The remaining notes are on the crystal's structure and ground state.", "The gap in r²SCAN+rVV10 is typically 20 to 30% too narrow, by our tests."], "caution": "Some of these results are doubtful; see the notes after them.", "structure": {"cell": {"a": 5.784, "c": 9.17}, "sites": [["Si", "4a", 0, 0, 0], ["Se", "8d", 0.2334, 0.25, 0.125]], "relaxed_in": "r²SCAN+rVV10", "starting_structure": "a calculated one from the Alexandria database"}, "values": {"host_band_gap_eV": 3.27, "stable_charges": [1, 0, -1], "transition_levels": [{"charges": "+1/0", "above_valence_band_eV": 0.35, "below_conduction_band_eV": 2.93}, {"charges": "0/-1", "above_valence_band_eV": 1.61, "below_conduction_band_eV": 1.66}]}, "ground_state": {"method": "r²SCAN+rVV10", "program": "our DFT code", "energy_above_hull_meV_per_atom": 0, "magnetic_order": "none"}, "notes_on_the_results": {"notes": ["VASP then ran HSE06 on three of the defect's structures and on the perfect cell, with the atoms held. Those are the states that were stable in r²SCAN or might become so, and the hybrid hasn't tested any other charge. The valence-band top is the perfect cell's highest level, moved by r²SCAN's step from its k-point to the true top, and the gap of 3.3 eV is HSE06's by our DFT code.", "As the Fermi level rises through the gap, the defect's charge goes from +1 to 0, then −1. (+1/0) lies 0.35 eV above the valence-band top and 2.93 eV below the conduction-band bottom. (0/−1) lies 1.61 eV above the valence-band top and 1.66 eV below the conduction-band bottom.", "Counting from the valence-band top, the study from r²SCAN+rVV10's energies, in the same gap, has (+1/0) at 0.30 eV; (0/−1) at 1.54 eV.", "At a charge of −1, it has 2 Si at 2.27 Å, where Se had 2 Si at 2.29 Å. At a charge of 0, with one unpaired electron and 71% of the atoms' spin on one As, it has 2 Si at 2.36 Å, where Se had 2 Si at 2.29 Å. At a charge of +1, it has 2 Si at 2.44 to 2.51 Å and 1 Se at 2.72 Å, where Se had 2 Si at 2.29 Å, and lies 0.9 Å off the site.", "HSE06 often makes so wide a gap too narrow, by a few tenths of an eV or, in the widest, by over 2 eV, so levels may lie further from one edge or both than is given, and one just inside the true gap may be missed.", "Another form of this crystal is 4 meV per atom lower, so this one may be unstable to a distortion that this supercell can't hold."], "on_the_method": {"known_error": "Only two deep acceptors' levels were checked, which were 0.06 and 0.13 eV deeper than measured."}}, "run_times": {"this_property": ["Our DFT code, r²SCAN single point, 2 runs (6 atoms): 6 s (75 k-points) and 8 s (245 k-points) on 4 vCPUs (AMD EPYC).", "Our DFT code, r²SCAN single point with band energies, 3 runs (6 atoms, 75 k-points): from 7 s (bands at 17 k-points) to 12 s (bands at 60 k-points) on 4 vCPUs (AMD EPYC), summing to 27 s.", "Our DFT code, HSE06 single point with band energies (6 atoms, 75 k-points, bands at 4 k-points): 46 s on 16 vCPUs (Intel Xeon).", "Our DFT code, r²SCAN single point with band energies (6 atoms, 5×5×5 k-mesh, bands at 4 k-points): 12 s on 4 vCPUs (Intel Xeon).", "Our DFT code, r²SCAN DFPT Γ-point phonons, permittivity and Born charges with their ground state (6 atoms, 5×5×5 k-mesh, further k-points of its own for the field's response): 9 s on 16 vCPUs (AMD EPYC).", "pydefect, finite-size charge corrections, 10 runs: 2 to 3 s each on 4 vCPUs, summing to 27 s.", "Its runs, timed or not, include those on the perfect crystal, and the semilocal search for the defect's structures."]}}